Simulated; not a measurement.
{"formula": "Y5Ir4Pd", "space_group": "P4/mmm", "property": "electric field gradients and quadrupole couplings", "method": {"name": "r²SCAN", "program": "dft", "known_error": "These runs use the DFT code's usual PAW data, as the ground state did."}, "notes": ["The gradients are for atoms at rest. Vzz is the tensor's principal value of largest size. A coupling is the size of eQVzz/h, for the isotope's tabulated quadrupole moment Q (Stone, IAEA, INDC(NDS)-0833, 2021). A site's number counts its element's sites in the structure's order.", "Spin–orbit coupling is left out, which can move the gradients at and beside Ir. In our tests it moved some heavy elements' by next to nothing, and Bi's in Bi₂Se₃ by over half.", "The gradients are those of the magnetic state, whose order, uneven filling of the orbitals or slight distortion can give a site a gradient or an asymmetry that the structure's symmetry forbids. Where it makes a site's atoms differ, the largest is given. An NQR line leaves out the hyperfine field of that order, which would split it."], "caution": "Some of these results are doubtful; see the notes after them.", "values": {"sites": {"Y1": {"Vzz_1e21_V_per_m2": -2.15, "asymmetry": 0.0}, "Y2": {"Vzz_1e21_V_per_m2": -2.29, "asymmetry": 0.0}, "Y3": {"Vzz_1e21_V_per_m2": -2.01, "asymmetry": 0.0}, "Ir1": {"Vzz_1e21_V_per_m2": 4.59, "asymmetry": 0.0, "Vzz_axis": "along c", "isotope": "191Ir", "quadrupole_coupling_size_MHz": 90.6, "highest_NQR_line_MHz": 45.3}, "Ir2": {"Vzz_1e21_V_per_m2": 5.16, "asymmetry": 0.0, "Vzz_axis": "along c", "isotope": "191Ir", "quadrupole_coupling_size_MHz": 102, "highest_NQR_line_MHz": 50.9}, "Pd": {"Vzz_1e21_V_per_m2": null}}}, "structure": {"cell": {"a": 3.379, "c": 17.708}, "sites": [["Y", "1a", 0, 0, 0], ["Y", "2g", 0, 0, 0.1975], ["Y", "2g", 0, 0, 0.394], ["Ir", "2h", 0.5, 0.5, 0.099], ["Ir", "2h", 0.5, 0.5, 0.2984], ["Pd", "1d", 0.5, 0.5, 0.5]], "relaxed_in": "r²SCAN", "starting_structure": "a calculated one from the Alexandria database"}, "ground_state": {"method": "r²SCAN", "program": "dft", "energy_above_hull_meV_per_atom": 6, "magnetic_order": "ferromagnetic", "kind_of_order_is_decided_in_this_method": false}, "notes_on_the_results": {"notes": ["In 10²¹ V/m², Vzz comes out as −0.68 (asymmetry 0.00) at Pd. That isn't given as a value, since it changes much with the k-points.", "At Ir1, a coarser mesh of k-points changes the gradient by 5%.", "At Ir2, a coarser mesh of k-points changes the gradient by 11%.", "By Löwdin's projections in the DFT code, Ir1's d orbitals hold 8.14 electrons, and dxy + dx²−y² − (dxz + dyz)/2 − dz² is −0.05, with z along the axis of Vzz; Ir2's d orbitals hold 8.13 electrons, and dxy + dx²−y² − (dxz + dyz)/2 − dz² is −0.06, with z along the axis of Vzz. These counts move charge from anions to cations, so they compare only between sites with like neighbours, and to about 0.03 electron. A positive imbalance makes Vzz more positive, but uneven p orbitals, which aren't counted, often outweigh it.", "The gradient at Ir1 and Ir2 is less sure than the known error says.", "At Y1, Y2 and Y3, a coarser mesh of k-points may change the gradient by up to a quarter, or by 0.04 × 10²¹ V/m² where it is small.", "The remaining notes are on the crystal's structure and ground state.", "The magnetic order is undecided, since the lowest states are too close to rank with confidence. DFT often gives a metal weak moments that the real one lacks, so this one's may not be real.", "Spin–orbit coupling takes the ground state's largest spin moment from 0.22 to 0.15 μB."]}, "run_times": {"this_property": ["r²SCAN single point with electric field gradients (10 atoms, 1,944 k-points, spin-polarised): 86 s on 16 vCPUs (Intel Xeon).", "r²SCAN single point with electric field gradients on a coarser k-mesh as a check (10 atoms, 1,014 k-points, spin-polarised): 2.7 min on 4 vCPUs (Intel Xeon).", "r²SCAN single point (10 atoms, 484 k-points, spin-polarised): 41 s on 16 vCPUs (Intel Xeon).", "Together these used 45 vCPU-minutes."]}}